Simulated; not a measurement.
{"formula": "Y6Ge2SbTe3", "space_group": "C2/m", "property": "orbital make-up of the electronic states", "method": {"name": "r²SCAN+rVV10, with Löwdin's projections of the states", "program": "our DFT code", "known_error": "In our tests on 61 crystals, our DFT code and VASP agreed within 0.05 eV on a centre and 1 point on a share nine times in ten, but another choice of orbitals often changes a share by 10 to 60% of itself, and typically moves a centre by 0.1 eV, or by 0.3 for an early metal's d and 0.7 for a metal's p."}, "notes": ["Our DFT code projects the states on free atoms' orbitals, made orthogonal by Löwdin's method, and our own script averages over energy, so counts and shares are approximate.", "A shell's centre is the mean energy of the middle 80% of its filled states, over all its element's atoms, and its marks are the means around their 10% and 90% points. Its count includes its share of the bonds, so a formally empty shell has one too.", "Energies are from the Fermi level, and states are counted down to −17 eV. A shell may have gaps between its marks, so its centre is a mean and needn't be a level. Weight in a distant band can pull a mark far out, and the centre too.", "Densities of states are of both spins, and are converged to about 5%, except beside narrow peaks and in dips. Those at the Fermi level are averaged over about 0.1 eV, so beside a steep edge they take in its tail.", "The rest of the states lies in shells that aren't named, such as most elements' outer s, or in no orbital, as between the atoms. Most metals' empty p shells aren't projected on, so their neighbours' counts and shares take in part of that weight.", "The d shell of Y is wide enough to take in part of the neighbours' states, so its weight in the filled states and at the Fermi level can be too high.", "These states are calculated without spin–orbit coupling, which would split Sb 5p and Te 5p."], "values": {"filled_shells": {"Y 4d": {"electrons_per_atom": 2.0, "centre_eV": null, "lower_mark_eV": null, "upper_mark_eV": -0.9}, "Ge 4s": {"electrons_per_atom": 1.4, "centre_eV": -8.25, "lower_mark_eV": -8.6, "upper_mark_eV": -7.4}, "Ge 4p": {"electrons_per_atom": 3.3, "centre_eV": -1.82, "lower_mark_eV": -3.3, "upper_mark_eV": -1.2}, "Sb 5s": {"electrons_per_atom": 1.5, "centre_eV": -9.78, "lower_mark_eV": -10.0, "upper_mark_eV": -8.9}, "Sb 5p": {"electrons_per_atom": 3.9, "centre_eV": -2.8, "lower_mark_eV": -4.4, "upper_mark_eV": -1.8}, "Te 5s": {"electrons_per_atom": 1.7, "centre_eV": -12.27, "lower_mark_eV": -12.6, "upper_mark_eV": -11.7}, "Te 5p": {"electrons_per_atom": 4.6, "centre_eV": -3.92, "lower_mark_eV": -5.0, "upper_mark_eV": -2.5}}, "states_at_the_fermi_level_per_eV_per_atom": 0.2, "mean_states_per_eV_per_atom_in_ranges_from_the_fermi_level": {"−1.5 to 0 eV": 0.31, "−0.3 to 0 eV": 0.16, "0 to 0.3 eV": 0.28, "0 to 1.5 eV": 0.45}, "shares_at_the_fermi_level_percent": {"Y 4d": 82, "Te 5p": 6, "Ge 4p": 5, "Sb 5p": 2, "the rest": 4}, "states_at_the_fermi_level_per_eV_per_atom_of_its_element": {"Y 4d": 0.32, "Ge 4s": 0.001, "Ge 4p": 0.064, "Sb 5s": 0.001, "Sb 5p": 0.059, "Te 5s": 0.001, "Te 5p": 0.044}}, "structure": {"cell": {"a": 18.8, "b": 4.27, "c": 8.648, "beta": 103.9}, "sites": [["Y", "4i", 0.1673, 0, 0.1089], ["Y", "4i", 0.1743, 0, 0.5671], ["Y", "4i", 0.4889, 0, 0.7497], ["Ge", "4i", 0.3324, 0, 0.6651], ["Sb", "2a", 0, 0, 0], ["Te", "2c", 0, 0, 0.5], ["Te", "4i", 0.3366, 0, 0.1664]], "relaxed_in": "r²SCAN+rVV10", "starting_structure": "a calculated one from the Alexandria database"}, "ground_state": {"method": "r²SCAN+rVV10", "program": "our DFT code", "energy_above_hull_meV_per_atom": 0, "magnetic_order": "none"}, "notes_on_the_results": {"notes": ["Part of Y 4d lies far down, among the s bands, which pull its lower mark down to −8.1 eV, and can pull its centre too, which comes out at −2.95 eV, so neither is given as a value.", "Within 1.5 eV of the Fermi level the density of states, per eV and atom and averaged over about 0.1 eV, is highest (0.99) at the lower end of that range. Within 1.5 eV of the Fermi level it is lowest (0.088) at −0.65 eV."]}, "run_times": {"this_property": ["Our DFT code, r²SCAN+rVV10 single point with density of states (12 atoms, 405 k-points, 2,048-point k-mesh for the density of states): 2.0 min on 16 vCPUs (AMD EPYC)."]}}